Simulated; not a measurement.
{"formula": "Rh3Pd2B2", "space_group": "C2/m", "property": "plasma frequency and Fermi velocity", "method": {"name": "r²SCAN", "program": "The DFT code and BoltzTraP2 26.3.1", "known_error": "In our tests on 28 metals, its plasma frequencies missed the measured ones by 13% in the median and were mostly too high, most of all in the magnets Fe and FeSn, at 1.7 and 2.6 times the measured."}, "notes": ["BoltzTraP2 interpolated the bands from 5056 irreducible k-points. The sums over the Fermi surface are at 300 K, without spin–orbit coupling. The plasma frequency is Drude's, unscreened. All electrons are taken to have one mean free path λ, which isn't calculated. Correlations that make electrons heavier are left out.", "These are the figures of the magnetic order that is given, and can change much with that order."], "caution": "The crystal's structure or ground state is in some doubt; see the notes after the results.", "values": {"plasma_frequency_eV": 3.86, "rms_fermi_velocity_1e5_m_per_s": 2.99, "resistivity_times_mean_free_path_1e-16_ohm_m2": 11.5, "lowest_plasma_frequency_eV": 3.1, "highest_plasma_frequency_eV": 4.66, "resistivity_times_mean_free_path_along_best_axis_1e-16_ohm_m2": 8.28, "resistivity_times_mean_free_path_along_worst_axis_1e-16_ohm_m2": 17.0, "spin_polarisation_of_current_percent": 5}, "structure": {"cell": {"a": 9.049, "b": 2.842, "c": 7.044, "beta": 110.8}, "sites": [["Rh", "2a", 0, 0, 0], ["Rh", "4i", 0.1112, 0, 0.4171], ["Pd", "4i", 0.3245, 0, 0.2026], ["B", "4i", 0.3507, 0, 0.7738]], "relaxed_in": "r²SCAN", "starting_structure": "a calculated one from the Alexandria database"}, "ground_state": {"method": "r²SCAN", "program": "dft", "energy_above_hull_meV_per_atom": 64, "magnetic_order": "ferromagnetic", "kind_of_order_is_decided_in_this_method": false}, "notes_on_the_results": {"notes": ["The plasma frequency is 4.66 eV along b, 3.66 at 3° from a and 3.10 at 3° from the normal to the ab plane, with a root mean square of 3.86.", "The resistivity times λ is 8.28 × 10⁻¹⁶ Ω m² along b, 12.3 at 6° from a and 17.0 at 6° from the normal to the ab plane, with a harmonic mean of 11.5.", "The mean plasma frequency is 2.79 eV for the majority spin and 2.67 eV for the minority spin, which add in squares. In these sums the two spins have 0.36 and 0.41 states per eV and atom, with root-mean-square velocities of 3.16 and 2.83 × 10⁵ m/s. With one relaxation time, the current's spin polarisation is 5%, in favour of the majority spin.", "The remaining notes are on the crystal's structure and ground state.", "The magnetic order is undecided, since the lowest states are too close to rank with confidence. DFT often gives a metal weak moments that the real one lacks, so this one's may not be real."]}, "run_times": {"this_property": ["r²SCAN single point with band energies, 15 runs (7 atoms, 1,152 k-points, spin-polarised): from 22 s (bands at 583 k-points) to 31 s (bands at 723 k-points) on 16 vCPUs (AMD EPYC), summing to 6.8 min.", "BoltzTraP2, band interpolation and Boltzmann transport, 3 runs (7 atoms): from 6 s (16 bands, 238 irreducible k-points) to 22 s (17 bands, 1,748 irreducible k-points) on 4 vCPUs (AMD EPYC), summing to 35 s.", "BoltzTraP2, band interpolation and Boltzmann transport (7 atoms, 17 bands, 5,056 irreducible k-points): 66 s on 32 vCPUs (AMD EPYC).", "Together these used 2.4 vCPU-hours."]}}